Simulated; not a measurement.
{"molecule": "ZnMeEt", "what": "The cross section and rate for the ionisation of ethyl(methyl)zinc by electrons, with its polarisability, in the gas", "formula": "C3H8Zn", "ligands": {"Me": "methyl", "Et": "ethyl"}, "about": "Each species is calculated as one molecule in vacuum, in its lowest form found. Molecules are chosen to fill series, and some have never been made.", "series": ["The ions of MMeEt, in the gas", "The ions of ZnEtX, in the gas", "The ions of ZnMeX, in the gas", "The ions of ZnMe₂₋ₙEtₙ, in the gas"], "method": {"structure": "The lowest form found of the neutral, a singlet, from starts that the learned potential OrbMol-v2 proposed. It was relaxed in ωB97X-D3(BJ), in PySCF.", "cross_section": "The binary-encounter-Bethe (BEB) model of Kim and Rudd (Phys. Rev. A 50, 3954), a formula with no fitted constant, on the binding and kinetic energies of Hartree–Fock orbitals from PySCF 2.15.1. Those are in def2-TZVP. The level with the largest share (100%) of the orbital that ωB97X-D3(BJ)'s ion lacks is moved to ωB97M-V's vertical ionisation energy, as is any that lies above that, and the others keep Hartree–Fock's energies, which are often too deep. The rates depend strongly on those levels, so they're rougher than the peak. It's the total over all the ions that a collision gives, but leaves out excitation followed by autoionisation. Orbitals of like energies are listed together. Atoms beyond Ne have that basis uncontracted, and SBKJC core potentials, after Huo and Kim (Chem. Phys. Lett. 319, 576). Ionisation from those cores is left out.", "on_G₀W₀'s_levels": "The same sum, on ωB97X-D3(BJ)'s orbitals in that basis, with their binding energies from PySCF's G₀W₀ (density-fitted, by analytic continuation), and with no level moved. Each estimates a band of the photoelectron spectrum, without spin–orbit coupling, though beyond about 20 eV a real band often breaks up into satellites. Levels that DFT puts deeper than 40 eV only keep DFT's energies, and are marked so. A level's make-up is Löwdin's, in the free atoms' orbitals.", "dipole_and_polarisability": "ωB97M-V without its VV10 term, in PySCF, with all electrons in x2c-TZVPPall and diffuse functions. The polarisability is the electronic part alone, from the dipole in small static fields."}, "checks_against_measurements": ["On 13 measured peak cross sections of main-group molecules (etchants, CO2 and halides of Si, Ga, Ge and Sn), BEB on Hartree–Fock's levels is off by a mean of 1.54 Å² (20.6%), and it misses the limits that were set beforehand (20% in values, 50% in their differences, and 85% of those with the right sign). Its mean signed error is -9.8%, and its largest is 3.71 Å². Its differences between related molecules are 38% off, and 10 of the 11 that are clearly not zero have the right sign. On those 13, BEB on G₀W₀'s levels is off by 22.7%, and misses the limits too. On 7 more (alcohols, oxides of nitrogen and C2H2), which are too few to judge, the two are off by 12.5% and 20.6%, or 16.1% and 19.5% with a rough value for SiMe4.", "The rates, and the cross sections away from the peak, aren't checked.", "On 240 measured photoelectron bands up to 20 eV, of 50 small closed-shell molecules with no metal (matched in order), G₀W₀ is off by a mean of 0.24 eV (1.6%) and at most 1.0 eV, which passes the limit of 3% that was set beforehand. On 58 measured first bands of closed shells, many with heavy atoms, G₀W₀ is off by a mean of 0.15 eV (1.3%) and at most 0.5 eV, which passes the limit of 3% that was set beforehand. Radicals' aren't checked.", "On 16 measured polarisabilities (of hydrides, halides, three metallocenes and OsO4), ωB97M-V is off by a mean of 0.31 Å³ (3.6%), which passes the limit of 6% that was set beforehand, as do its trends. It had no case like this one, so this counts as unchecked."], "vertical_ionisation_energy_eV": {"ωB97M-V": 9.02, "PBE0-D3(BJ)": 8.77, "r²SCAN-D4": 8.67, "B2GP-PLYP-D3(BJ)": 8.93, "CCSD(T)": 9.04}, "Hartree–Fock_orbitals_[binding_eV,kinetic_eV,electrons]": [[9.4, 31.8, 2, "moved to the ionisation energy"], [11.4, 32.6, 2], [12.8, 29.2, 2], [13.3, 34.1, 2], [14.2, 28.5, 4], [15.2, 27.8, 2], [15.8, 26.2, 2], [20.4, 244.5, 2], [21.1, 298.7, 8], [22.3, 62.0, 2], [24.6, 42.9, 2], [27.1, 35.7, 2], [105.6, 151.2, 6], [157.9, 79.3, 2], [304.6, 435.9, 6]], "BEB_cross_section_Å²": {"10 eV": 0.166, "12 eV": 0.573, "15 eV": 1.68, "20 eV": 4.27, "30 eV": 7.94, "50 eV": 11.0, "70 eV": 11.7, "100 eV": 11.4, "200 eV": 9.28, "500 eV": 5.71, "1000 eV": 3.57}, "its_peak": {"eV": 76, "Å²": 11.7}, "BEB_rate_coefficient_for_Maxwellian_electrons_m³_per_s": {"kT = 2 eV": {"value": 3.2e-16, "with_the_methods'_highest_and_lowest_ionisation_energies": [3.2e-16, 3.8e-16]}, "kT = 3 eV": {"value": 2.5e-15, "with_the_methods'_highest_and_lowest_ionisation_energies": [2.5e-15, 2.7e-15]}, "kT = 5 eV": {"value": 1.6e-14, "with_the_methods'_highest_and_lowest_ionisation_energies": [1.6e-14, 1.6e-14]}, "kT = 10 eV": {"value": 8e-14, "with_the_methods'_highest_and_lowest_ionisation_energies": [8e-14, 8.3e-14]}}, "on_G₀W₀'s_levels": {"G₀W₀_levels_[binding_eV,kinetic_eV,electrons,make-up]": [[9.1, 33.0, 2, "82% C 2p"], [11.1, 39.8, 2, "55% C 2p, 30% Zn 4s"], [12.3, 33.0, 2, "50% C 2p, 47% H 1s"], [12.6, 41.2, 2, "74% C 2p"], [13.5, 37.2, 4, "56% C 2p, 38% H 1s"], [14.3, 38.3, 2, "62% C 2p, 28% H 1s"], [14.9, 37.8, 2, "61% C 2p, 31% H 1s"], [16.4, 271.4, 6, "89% Zn 3d"], [16.6, 304.4, 4, "100% Zn 3d"], [19.9, 40.0, 2, "39% C 2s, 36% H 1s"], [21.7, 37.4, 2, "53% C 2s, 41% H 1s"], [23.7, 35.8, 2, "61% C 2s, 30% H 1s"], [90.0, 150.6, 6, "100% Zn 3p", "DFT's"], [137.3, 78.8, 2, "99% Zn 3s", "DFT's"], [278.8, 435.5, 6, "99% C 1s", "DFT's"]], "BEB_cross_section_Å²": {"10 eV": 0.141, "12 eV": 0.556, "15 eV": 1.86, "20 eV": 4.58, "30 eV": 8.55, "50 eV": 11.8, "70 eV": 12.5, "100 eV": 12.3, "200 eV": 10.2, "500 eV": 6.33, "1000 eV": 3.98}, "its_peak": {"eV": 77, "Å²": 12.6}, "BEB_rate_coefficient_for_Maxwellian_electrons_m³_per_s": {"kT = 2 eV": 3.3e-16, "kT = 3 eV": 2.6e-15, "kT = 5 eV": 1.7e-14, "kT = 10 eV": 8.6e-14}, "agreement": "Its first level, at 9.12 eV, is 1% above ωB97M-V's vertical ionisation energy. Its peak is 8% above that on Hartree–Fock's levels, and its rate at kT = 3 eV is 6% above theirs."}, "in_ωB97M-V": {"dipole_moment_D": 0.13, "mean_polarisability_Å³": 9.68}, "atoms_in_ωB97X-D3(BJ)_Å": "Zn 0.000 0.000 0.000; C -1.374 -1.365 0.178; H -1.519 -1.908 -0.761; H -2.336 -0.927 0.458; H -1.109 -2.098 0.946; C 2.196 1.279 -1.485; C 1.380 1.369 -0.185; H 2.957 2.065 -1.547; H 2.716 0.320 -1.571; H 1.560 1.377 -2.370; H 0.906 2.356 -0.116; H 2.054 1.307 0.677", "run_times": ["ωB97X-D3(BJ) relaxations of a neutral species, with its vibrations, and its single points in four functionals and with spin–orbit coupling, and its ions at that structure, its Hartree–Fock orbitals and its dipole in small fields, in PySCF (12 atoms): 786 s on 4 vCPUs (AMD EPYC).", "ωB97X-D3(BJ) single points of a neutral and its cation, with the neutral's Hartree–Fock orbitals and G0W0 levels, in PySCF (12 atoms): 52 s on 4 vCPUs (Intel Xeon)."]}